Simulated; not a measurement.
{"material": "La11Ni4In9", "space_group": "Cmmm (65)", "method": "Plane-wave PAW DFT in our DFT code, on a perfect, fully ordered crystal, which may really be disordered, or stable only at another pressure or temperature. The main method, r²SCAN, relaxed it at 0 K within its space group, and searched its primitive cell for a lower electronic or magnetic state. Its Fermi surface is in r²SCAN, PBEsol, LAK (the meta-GGA of Lebeda, Aschebrock and Kümmel), HSE06 and r²SCAN with spin–orbit coupling, all from that structure and any moments, with no further search. Spin–orbit coupling is left out unless it's named. The interpolated bands were cut into sheets at a row of energies, for a thermal mean at 295 K, and Chambers's formula was summed over the electrons' semiclassical orbits on them, without magnetic breakdown. Except in any section on phonons, the scattering isn't calculated. Every state is assumed to have either the same mean free path λ or the same relaxation time, whose size then cancels from the weak-field Hall coefficient. In r²SCAN, PBEsol, LAK, HSE06 and r²SCAN with spin–orbit coupling the sheets are the program's coarser ones, since the run with the usual ones failed. The Hall tensors for assumed scattering in r²SCAN, PBEsol, LAK, HSE06 and r²SCAN with spin–orbit coupling, at 295 K, and any bands' parts of them, come instead from further runs, in which our own code summed the weak-field limit of Chambers's formula over the sheets' triangles, with no orbits. Those sheets were cut at the usual accuracy.", "definitions": "The Hall tensor R is that of E = (R B) × J, and is negative for electrons. Its mean is a third of its trace. The Hall density is 1/|eR|, from that mean, and counts the carriers only for a single round pocket. ρλ is the resistivity times an equal path, and its mean is that of the mean conductivity. The Hall mobility is the size of the mean R over the mean resistivity, so in an anisotropic metal it mixes directions. It's left out where the anisotropy is extreme, or puts it above the mobility for every choice of axes. The ballistic conductance is per area of the named plane. x lies along a, y in the plane of a and b, and z at right angles to both.", "tests": "Our tests, as shares of a Hall tensor's largest component (or of 0.5e-10 m³/C, if that is more), for assumed scattering: in the main method, finer meshes and sheets moved about 4,000 metals' tensors at 0 K by a median 0.3%, about one in 100 by over 10%, and the worst by 56%. Our own sum over the triangles stands in for the orbits where the usual sheets failed, where ρλ differs over tenfold between directions, or where the tensors at 0 and 295 K lie very far apart. In PBEsol, VASP with BoltzTraP2 repeated 131 cells of up to 8 atoms within a median 2.5% for equal paths and 5% for equal times, though a tenth were over about 20% off, and the worst 73%. The finer settings moved the mean transverse magnetoresistance at 100 T nm by a median 0.3% of itself and up to 20%, where it's over 0.001%. HSE06's k-mesh is twice as coarse as the others', and neither it nor the phonons' meshes were tested.", "lab_check": "Our Hall coefficients missed their lab check, which was fixed beforehand for equal paths. In 15 nonmagnetic compounds at room temperature, two of them silicides and none an aluminide, the main method's differed from the measured ones by a median 59%, with one sign wrong, and 5 of 14 elements' signs were wrong too. For equal times the compounds' differed by 57%, with no sign wrong. With the phonons' own scattering they differed by 39%, with no sign wrong, in the 14 that gave a value. Most of the measurements are of films or were read off figures, and three doubtful ones were left out. Other studies of three of our worst misses, which we looked for only afterwards, differ from those used by up to tenfold and lie nearer to ours, so these figures may overstate our errors up to twofold.", "doubts": ["Some of these results are doubtful; see the notes after them."], "with_the_phonons'_scattering": "Its phonons weren't calculated, so its stability is unchecked too.", "Hall_coefficient_at_295_K_for_assumed_scattering_1e-10_m3_C": {"r²SCAN": {"equal_mean_free_paths": {"field along a": -0.689, "field along b": -2.8, "field along c": 14.0, "mean": 3.5}, "equal_relaxation_times": {"field along a": -7.2, "field along b": -7.15, "field along c": -23.5, "mean": -12.6}}, "PBEsol": {"equal_mean_free_paths": {"field along a": -0.094, "field along b": 0.671, "field along c": 9.8, "mean": 3.46}, "equal_relaxation_times": {"field along a": -7.1, "field along b": -3.5, "field along c": -15.4, "mean": -8.68}}, "LAK": {"equal_mean_free_paths": {"field along a": -0.712, "field along b": -3.26, "field along c": 17.7, "mean": 4.58}, "equal_relaxation_times": {"field along a": -7.98, "field along b": -7.97, "field along c": -22.6, "mean": -12.8}}, "HSE06": {"equal_mean_free_paths": {"field along a": -0.704, "field along b": -2.85, "field along c": 19.8, "mean": 5.41}, "equal_relaxation_times": {"field along a": -8.21, "field along b": -7.18, "field along c": -17.5, "mean": -11.0}}, "r²SCAN with spin–orbit coupling": {"equal_mean_free_paths": {"field along a": -1.09, "field along b": -2.41, "field along c": 19.3, "mean": 5.25}, "equal_relaxation_times": {"field along a": -7.69, "field along b": -6.85, "field along c": -15.9, "mean": -10.2}}}, "its_mean_for_equal_paths": {"sign": "All 5 methods with a value have it positive, though they share that assumption.", "range_across_methods_1e-10_m3_C": 1.95, "as_percent_of_their_mean_size": 44.0, "equal_times_give_the_opposite_sign_in": ["r²SCAN", "PBEsol", "LAK", "HSE06", "r²SCAN with spin–orbit coupling"]}, "by_band_in_r²SCAN_for_equal_paths": {"about": "The bands near the Fermi level, upwards in energy, but for those with next to no part. Two that a screw axis sticks together on a face of the zone count as one.", "bands": [{"percent_of_the_conductivity": 0.1, "part_of_the_mean_Hall_coefficient_1e-10_m3_C": 0.081}, {"percent_of_the_conductivity": 4.6, "part_of_the_mean_Hall_coefficient_1e-10_m3_C": 3.81}, {"percent_of_the_conductivity": 11.6, "part_of_the_mean_Hall_coefficient_1e-10_m3_C": 4.86}, {"percent_of_the_conductivity": 10.4, "part_of_the_mean_Hall_coefficient_1e-10_m3_C": 0.321}, {"percent_of_the_conductivity": 10.6, "part_of_the_mean_Hall_coefficient_1e-10_m3_C": -0.195}, {"percent_of_the_conductivity": 11.0, "part_of_the_mean_Hall_coefficient_1e-10_m3_C": 0.35}, {"percent_of_the_conductivity": 11.5, "part_of_the_mean_Hall_coefficient_1e-10_m3_C": 0.953}, {"percent_of_the_conductivity": 13.1, "part_of_the_mean_Hall_coefficient_1e-10_m3_C": -1.2}, {"percent_of_the_conductivity": 16.0, "part_of_the_mean_Hall_coefficient_1e-10_m3_C": 0.078}, {"percent_of_the_conductivity": 9.5, "part_of_the_mean_Hall_coefficient_1e-10_m3_C": -1.99}, {"percent_of_the_conductivity": 1.7, "part_of_the_mean_Hall_coefficient_1e-10_m3_C": -3.54}, {"percent_of_the_conductivity": 0.0, "part_of_the_mean_Hall_coefficient_1e-10_m3_C": -0.028}]}, "magnetoresistance": {"about": "The rise of the resistivity in a field, in % and to no finer than 0.001, for equal paths. It depends only on the field times the path. A mean is over fields and currents along x, y and z. These values have no lab check.", "transverse_mean": {"r²SCAN": {"100 T nm": 5.3, "1000 T nm": 110.0}, "PBEsol": {"100 T nm": 6.3, "1000 T nm": 130.0}, "LAK": {"100 T nm": 5.0, "1000 T nm": 110.0}, "HSE06": {"100 T nm": 5.6, "1000 T nm": 130.0}, "r²SCAN with spin–orbit coupling": {"100 T nm": 4.5, "1000 T nm": 110.0}}, "longitudinal_mean": {"r²SCAN": {"100 T nm": 2.3, "1000 T nm": 24.0}, "PBEsol": {"100 T nm": 2.7, "1000 T nm": 29.0}, "LAK": {"100 T nm": 2.1, "1000 T nm": 23.0}, "HSE06": {"100 T nm": 2.4, "1000 T nm": 25.0}, "r²SCAN with spin–orbit coupling": {"100 T nm": 1.8, "1000 T nm": 21.0}}, "in_r²SCAN_at_100_T_nm": {"field along x": {"current along x": 3.9, "current along y": 8.9, "current along z": 1.4}, "field along y": {"current along x": 9.8, "current along y": 2.5, "current along z": 1.3}, "field along z": {"current along x": 6.3, "current along y": 4.3, "current along z": 0.37}}}, "Fermi_surface": {"r²SCAN": {"rho_lambda_1e-16_ohm_m2": {"along a": 70.0, "along b": 52.8, "along c": 16.7, "mean": 32.2}, "mean_speed_1e5_m_s": 3.23, "ballistic_conductance_1e15_S_m2": {"(001)": 0.345, "(100)": 0.137, "(010)": 0.156, "(110)": 0.149, "(101)": 0.338, "(011)": 0.343, "(111)": 0.335}}, "PBEsol": {"rho_lambda_1e-16_ohm_m2": {"along a": 63.5, "along b": 45.5, "along c": 16.8, "mean": 30.8}, "mean_speed_1e5_m_s": 2.77, "ballistic_conductance_1e15_S_m2": {"(001)": 0.35, "(100)": 0.149, "(010)": 0.178, "(110)": 0.165, "(101)": 0.342, "(011)": 0.347, "(111)": 0.34}}, "LAK": {"rho_lambda_1e-16_ohm_m2": {"along a": 70.3, "along b": 57.2, "along c": 16.4, "mean": 32.4}, "mean_speed_1e5_m_s": 3.37, "ballistic_conductance_1e15_S_m2": {"(001)": 0.346, "(100)": 0.134, "(010)": 0.146, "(110)": 0.144, "(101)": 0.339, "(011)": 0.344, "(111)": 0.336}}, "HSE06": {"rho_lambda_1e-16_ohm_m2": {"along a": 74.1, "along b": 58.5, "along c": 17.2, "mean": 33.8}, "mean_speed_1e5_m_s": 3.85, "ballistic_conductance_1e15_S_m2": {"(001)": 0.331, "(100)": 0.129, "(010)": 0.143, "(110)": 0.138, "(101)": 0.324, "(011)": 0.329, "(111)": 0.322}}, "r²SCAN with spin–orbit coupling": {"rho_lambda_1e-16_ohm_m2": {"along a": 76.0, "along b": 56.2, "along c": 16.7, "mean": 33.0}, "mean_speed_1e5_m_s": 3.13, "ballistic_conductance_1e15_S_m2": {"(001)": 0.343, "(100)": 0.129, "(010)": 0.147, "(110)": 0.14, "(101)": 0.335, "(011)": 0.34, "(111)": 0.332}}}, "at_0_K": {"Hall_coefficient_1e-10_m3_C": {"r²SCAN": {"equal_mean_free_paths": {"field along a": -1.34, "field along b": -3.34, "field along c": -1.51, "mean": -2.06}, "equal_relaxation_times": {"field along a": -6.88, "field along b": -10.3, "field along c": -30.4, "mean": -15.8}}}, "largest_change_of_a_component_with_finer_meshes_and_sheets_in_r²SCAN": {"equal_mean_free_paths": {"1e-10_m3_C": 0.31, "percent_of_the_largest_component": 9.4}, "equal_relaxation_times": {"1e-10_m3_C": 0.21, "percent_of_the_largest_component": 0.7}}}, "copper_calculated_likewise": {"Hall_coefficient_at_295_K_1e-10_m3_C": {"with_the_phonons'_scattering": {"r²SCAN": -0.399, "PBEsol": -0.389, "RPBE": -0.477}, "equal_mean_free_paths": {"r²SCAN": -0.357, "PBEsol": -0.358, "LAK": -0.35, "HSE06": -0.375}, "equal_relaxation_times": {"r²SCAN": -0.452, "PBEsol": -0.453, "LAK": -0.444, "HSE06": -0.472}}, "transverse_magnetoresistance_at_100_T_nm_percent": {"r²SCAN": 0.027, "PBEsol": 0.027, "LAK": 0.027, "HSE06": 0.028}}, "structure_in_r²SCAN": {"conventional_cell": {"lengths_A": [15.0706, 22.5351, 3.8525], "angles_deg": [90.0, 90.0, 90.0]}, "primitive_vectors_A": [[7.5353, -11.2676, 0.0], [7.5353, 11.2676, 0.0], [0.0, 0.0, 3.8525]], "fractional_sites": [["La", 0.0, 0.0, 0.0], ["La", 0.314, 0.314, 0.0], ["La", 0.686, 0.686, 0.0], ["La", 0.8388, 0.1612, 0.0], ["La", 0.1612, 0.8388, 0.0], ["La", 0.625, 0.375, 0.0], ["La", 0.375, 0.625, 0.0], ["La", 0.0774, 0.4173, 0.0], ["La", 0.9226, 0.5827, 0.0], ["La", 0.5827, 0.9226, 0.0], ["La", 0.4173, 0.0774, 0.0], ["Ni", 0.7593, 0.554, 0.5], ["Ni", 0.2407, 0.446, 0.5], ["Ni", 0.446, 0.2407, 0.5], ["Ni", 0.554, 0.7593, 0.5], ["In", 0.5, 0.5, 0.5], ["In", 0.8346, 0.3661, 0.5], ["In", 0.1654, 0.6339, 0.5], ["In", 0.6339, 0.1654, 0.5], ["In", 0.3661, 0.8346, 0.5], ["In", 0.0841, 0.2214, 0.5], ["In", 0.9159, 0.7786, 0.5], ["In", 0.7786, 0.9159, 0.5], ["In", 0.2214, 0.0841, 0.5]]}, "notes_on_the_results": {"doubts": ["In HSE06 the program warned of a possible lower state, with a gap or unpaired spins, though true metals can get that warning too. None was searched for.", "The mean Hall coefficient's sign depends on the scattering: r²SCAN's for equal paths is the opposite of that for equal times, and so may be wrong.", "At 0 K, finer settings move r²SCAN's Hall tensor for equal paths by over 5% of its largest component.", "In r²SCAN its bands' parts of the mean Hall coefficient for equal paths nearly cancel, so unequal scattering could change even its sign.", "In r²SCAN its ρλ differs 4.2-fold between directions, so a polycrystal's Hall coefficient can lie far from this mean."]}, "run_times": ["r²SCAN relaxation of the crystal, with a search for lower electronic states, in our DFT code (24 atoms): 496 s on 32 vCPUs (AMD EPYC).", "r²SCAN Fermi sheets at 295 K, with their orbits in a magnetic field, in our DFT code, in which at least one calculation stopped for want of memory: 1,025 s on 16 vCPUs (Intel Xeon).", "r²SCAN Fermi sheets at 295 K, with their orbits in a magnetic field, in our DFT code (24 atoms): 509 s on 16 vCPUs (Intel Xeon).", "r²SCAN Fermi sheets at 0 K, with their orbits in a magnetic field, in our DFT code, 2 runs (24 atoms): 516 to 601 s each on 16 vCPUs (Intel Xeon).", "PBEsol Fermi sheets at 295 K, with their orbits in a magnetic field, in our DFT code, in which at least one calculation stopped for want of memory: 437 s on 16 vCPUs (AMD EPYC).", "PBEsol Fermi sheets at 295 K, with their orbits in a magnetic field, in our DFT code (24 atoms): 143 s on 16 vCPUs (AMD EPYC).", "LAK Fermi sheets at 295 K, with their orbits in a magnetic field, in our DFT code, in which at least one calculation stopped for want of memory: 1,226 s on 16 vCPUs (Intel Xeon).", "LAK Fermi sheets at 295 K, with their orbits in a magnetic field, in our DFT code (24 atoms): 236 s on 16 vCPUs (Intel Xeon).", "HSE06 Fermi sheets at 295 K, with their orbits in a magnetic field, in our DFT code, in which at least one calculation stopped for want of memory: 2,322 s on 16 vCPUs (Intel Xeon).", "HSE06 Fermi sheets at 295 K, with their orbits in a magnetic field, in our DFT code (24 atoms): 209 s on 16 vCPUs (AMD EPYC).", "r²SCAN with spin–orbit coupling Fermi sheets at 295 K, with their orbits in a magnetic field, in our DFT code, in which at least one calculation stopped for want of memory, 2 runs: 374 to 583 s each on 16 vCPUs (AMD EPYC, Intel Xeon).", "r²SCAN with spin–orbit coupling Fermi sheets at 295 K, with their orbits in a magnetic field, in our DFT code (24 atoms): 454 s on 32 vCPUs (Intel Xeon).", "r²SCAN Fermi sheets at 295 K, for the sum over their triangles, in our DFT code (24 atoms): 1,868 s on 16 vCPUs (AMD EPYC).", "PBEsol Fermi sheets at 295 K, for the sum over their triangles, in our DFT code, in which at least one calculation stopped for want of memory: 534 s on 16 vCPUs (Intel Xeon).", "PBEsol Fermi sheets at 295 K, for the sum over their triangles, in our DFT code (24 atoms): 1,642 s on 32 vCPUs (Intel Xeon).", "LAK Fermi sheets at 295 K, for the sum over their triangles, in our DFT code (24 atoms): 3,419 s on 16 vCPUs (Intel Xeon).", "HSE06 Fermi sheets at 295 K, for the sum over their triangles, in our DFT code (24 atoms): 2,836 s on 16 vCPUs (AMD EPYC).", "r²SCAN with spin–orbit coupling Fermi sheets at 295 K, for the sum over their triangles, in our DFT code, in which at least one calculation stopped for want of memory: 811 s on 16 vCPUs (Intel Xeon).", "r²SCAN with spin–orbit coupling Fermi sheets at 295 K, for the sum over their triangles, in our DFT code (24 atoms): 3,298 s on 32 vCPUs (AMD EPYC)."]}